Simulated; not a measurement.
{"material": "LaCu₂ on c-BN(001)", "family": "contacts to nitride semiconductors", "design": {"semiconductor": "c-BN", "face": "(001)", "contact": "LaCu2"}, "name": "LaCu₂ on c-BN(001)", "semiconductor": "c-BN", "semiconductor_face": "(001)", "contact": "LaCu2", "contact_structure": "relaxed from COD 1524225", "contact_space_group": "P6/mmm", "spin": "none, so any magnetic order is left out", "terminating_element": null, "segregated_element": null, "method": "Periodic cells of alternating semiconductor and contact, each with two interfaces and its own orientation of the contact, which takes the strain. The learned potential PET-MAD chose each cell's endings and arrangement. Our DFT code then relaxed all but the semiconductor's middle in r²SCAN (PAW, 480 eV). A barrier joins r²SCAN's Fermi level to the bulk's HSE06 band edges through the electrostatic potential in that middle, with spin–orbit coupling in the valence edge. It and the interface energy are means of the cell's two interfaces. The interface energy is against the bulk semiconductor and the strained contact, whose strain energy is the learned potential's, at the chemical potentials given, which are in the middle of any range that is left free, and against the pure element for any added atoms. That with no reservoir has each cell at the potentials that favour it least, of those that the two crystals allow. A relaxation has settled once its forces are under 0.12 eV/Å and the next step promises under 0.03 eV, or once they are under 0.35 eV/Å and two steps have gained under 0.03 eV.", "check_against_measurements": {"summary": "This method failed its comparison with measurements on such contacts. Against published electron barriers of 13 contacts on GaN and AlN, it was 1.16 eV off (root mean square), though studies of n-type and p-type layers differ by more than that among themselves. Within one study, the difference between two contacts was 1.00 eV off, which is worse than the 0.42 eV of predicting none. AlGaN₂, BN, most compounds and interface energies are unchecked. That comparison came before the search was made to favour stoichiometric faces, and a rerun of most of its cases was still worse than predicting none. The calculated gaps of GaN and AlN are 3.15 and 5.61 eV, against a measured 3.43 (Liu et al., MRS Proceedings) and 6.02 (Physical Review B 82, 075208, 2010). So these values are this method's, and aren't known to be a real contact's.", "properties": {}}, "notes": ["with one cell, the barrier is that of the arrangement found, and another search could give a different one", "every interface is clean and at 0 K; the search lets the outer 3 to 4 Å of each crystal mix, which for a reactive metal can take up most or all of the contact, as that may be only 11 Å thick", "the search is short and can miss the lowest arrangement, and the barriers have no image lowering or band bending", "the k-mesh is shifted to leave out the zone's centre, so states at a band's very edge aren't sampled; a negative barrier means that the Fermi level lies in the band, and its size is rough", "VASP supplied the band edges' small steps from the k-mesh to the true extrema, and the spin–orbit shift", "in choosing the cells, any more or less N than a stoichiometric face has was priced at whichever end of the semiconductor's range of chemical potentials favours it least"], "electron_barrier_eV": 2.85, "hole_barrier_eV": 2.93, "hse06_band_gap_eV": 5.78, "interface_energy_J_per_m2": 3.19, "interface_energy_with_no_reservoir_J_per_m2": 3.62, "values_are": "means over the cells", "cells_without_a_result": 0, "barrier_standard_error_eV": 0.27, "barrier_standard_error_is": "from the 0.27 eV by which such a contact's cells usually scatter", "chemical_potentials_against_the_elements_eV": {"B": -1.32, "N": -1.32, "La": -0.3, "Cu": -0.15}, "cells": [{"contact_face": "(10-10)", "contact_strains_percent": [4.6, -6.1], "area_angstrom2": 32.6, "formula": "B45Cu13La8N46", "electron_barrier_eV": 2.85, "hole_barrier_eV": 2.93, "interface_energy_J_per_m2": 3.19, "k_mesh": [6, 6, 1], "largest_force_eV_per_angstrom": 0.346, "relaxation_settled": true, "thickest_mixed_layer_angstrom": 0.0, "contact_atoms": 21, "contact_atoms_over_3.6_angstrom_from_the_semiconductors": 12, "structure_from_the_learned_potential": {"lattice_angstrom": [[2.555, 5.11, 0.0], [-5.11, 2.555, 0.0], [3.005, 0.439, 31.131]], "species": ["Cu", "Cu", "La", "La", "Cu", "N", "N", "N", "B", "B", "B", "B", "B", "N", "N", "N", "N", "N", "B", "B", "B", "B", "B", "N", "N", "N", "N", "N", "B", "B", "B", "B", "B", "N", "N", "N", "N", "N", "B", "B", "B", "B", "B", "N", "N", "N", "N", "N", "B", "B", "B", "B", "B", "N", "N", "N", "N", "N", "B", "B", "B", "B", "B", "N", "N", "N", "N", "N", "B", "B", "B", "B", "B", "N", "N", "N", "N", "N", "B", "B", "B", "B", "B", "N", "N", "N", "N", "N", "B", "B", "B", "B", "B", "N", "N", "N", "La", "La", "Cu", "Cu", "Cu", "Cu", "La", "La", "Cu", "Cu", "Cu", "Cu", "La", "La", "Cu", "Cu"], "cartesian_positions_angstrom": [[-0.024, 0.27, -11.316], [-1.335, 4.12, -11.169], [-2.538, 1.542, -9.837], [1.112, 2.863, -9.618], [-1.45, 4.462, -8.766], [1.2, 4.932, -8.213], [-3.811, 2.674, -8.192], [-1.17, 2.612, -8.136], [-5.102, 2.543, -7.421], [-2.593, 2.6, -7.294], [0.144, 5.068, -7.202], [-2.333, 5.122, -7.1], [-0.278, 2.547, -7.038], [-2.543, 6.38, -6.344], [0.004, 6.377, -6.346], [-0.003, 1.272, -6.333], [-2.549, 3.852, -6.299], [0.009, 3.815, -6.275], [-1.255, 6.391, -5.425], [-3.836, 3.843, -5.418], [-1.284, 1.268, -5.41], [1.303, 3.828, -5.405], [-1.282, 3.838, -5.359], [-3.831, 2.558, -4.524], [1.287, 5.11, -4.512], [1.282, 2.557, -4.517], [-1.282, 2.547, -4.5], [-1.27, 5.117, -4.506], [0.005, 5.11, -3.596], [-2.557, 2.556, -3.597], [-2.553, 5.11, -3.597], [0.007, 0.002, -3.602], [0.011, 2.554, -3.597], [0.0, 6.387, -2.71], [-2.555, 3.832, -2.71], [-2.555, 6.387, -2.71], [0.0, 1.278, -2.71], [0.0, 3.832, -2.71], [1.278, 3.832, -1.807], [-1.278, 1.278, -1.807], [-1.278, 3.832, -1.807], [-1.278, 6.387, -1.807], [-3.832, 3.832, -1.807], [1.278, 5.11, -0.903], [-1.278, 2.555, -0.903], [-1.278, 5.11, -0.903], [-3.832, 2.555, -0.903], [-3.832, 5.11, -0.903], [-2.555, 5.11, 0.0], [0.0, 0.0, 0.0], [0.0, 2.555, 0.0], [0.0, 5.11, 0.0], [-2.555, 2.555, 0.0], [-2.555, 6.387, 0.903], [0.0, 1.278, 0.903], [0.0, 3.832, 0.903], [0.0, 6.387, 0.903], [-2.555, 3.832, 0.903], [-1.278, 3.832, 1.807], [-1.278, 6.387, 1.807], [-3.832, 3.832, 1.807], [1.278, 3.832, 1.807], [-1.278, 1.278, 1.807], [-1.278, 5.11, 2.71], [-3.832, 2.555, 2.71], [-3.832, 5.11, 2.71], [1.278, 5.11, 2.71], [-1.278, 2.555, 2.71], [-0.0, 2.556, 3.605], [0.004, 5.113, 3.604], [-2.556, 2.554, 3.609], [-2.553, 5.115, 3.606], [-0.001, -0.004, 3.618], [-2.565, 3.841, 4.498], [0.008, 3.831, 4.508], [-0.01, 6.384, 4.521], [-0.011, 1.272, 4.524], [-2.54, 6.392, 4.531], [-1.294, 3.838, 5.353], [1.308, 3.802, 5.399], [-3.833, 3.853, 5.406], [-1.309, 1.263, 5.405], [-1.263, 6.399, 5.45], [-1.313, 2.553, 6.257], [-3.808, 5.106, 6.308], [1.253, 5.113, 6.348], [-1.244, 5.116, 6.357], [-3.818, 2.58, 6.364], [0.002, 4.627, 7.0], [-2.529, 2.87, 7.095], [-0.012, 2.628, 7.132], [-0.058, 0.063, 7.345], [-2.543, 5.146, 7.413], [-0.105, 1.494, 8.152], [-2.406, 3.769, 8.186], [-2.573, 6.44, 8.205], [-0.316, 3.569, 9.562], [-4.138, 2.669, 9.818], [-1.631, 1.231, 11.183], [-2.725, 5.152, 11.238], [1.641, 4.489, 12.415], [-2.076, 3.212, 12.395], [-0.868, 5.796, 13.657], [0.424, 1.948, 13.61], [1.69, 4.514, 14.866], [-2.128, 3.242, 14.859], [-1.506, 1.32, 16.2], [-2.76, 5.162, 16.208], [-4.053, 2.626, 17.435], [-0.22, 3.859, 17.414], [-1.574, 1.294, 18.66], [-2.728, 5.242, 18.676]]}, "structure_relaxed_in_r2scan": {"lattice_angstrom": [[2.555, 5.11, 0.0], [-5.11, 2.555, 0.0], [2.976, 0.221, 31.465]], "species": ["Cu", "Cu", "La", "La", "Cu", "N", "N", "N", "B", "B", "B", "B", "B", "N", "N", "N", "N", "N", "B", "B", "B", "B", "B", "N", "N", "N", "N", "N", "B", "B", "B", "B", "B", "N", "N", "N", "N", "N", "B", "B", "B", "B", "B", "N", "N", "N", "N", "N", "B", "B", "B", "B", "B", "N", "N", "N", "N", "N", "B", "B", "B", "B", "B", "N", "N", "N", "N", "N", "B", "B", "B", "B", "B", "N", "N", "N", "N", "N", "B", "B", "B", "B", "B", "N", "N", "N", "N", "N", "B", "B", "B", "B", "B", "N", "N", "N", "La", "La", "Cu", "Cu", "Cu", "Cu", "La", "La", "Cu", "Cu", "Cu", "Cu", "La", "La", "Cu", "Cu"], "cartesian_positions_angstrom": [[0.043, 0.478, -11.489], [-1.48, 4.235, -11.254], [-2.565, 1.624, -9.896], [1.107, 3.022, -9.736], [-1.512, 4.508, -8.829], [1.195, 4.962, -8.196], [-3.803, 2.67, -8.188], [-1.181, 2.656, -8.134], [-5.102, 2.561, -7.436], [-2.588, 2.612, -7.299], [0.147, 5.076, -7.202], [-2.386, 5.116, -7.126], [-0.273, 2.563, -7.06], [-2.538, 6.38, -6.354], [0.0, 6.382, -6.35], [-0.009, 1.287, -6.342], [-2.56, 3.859, -6.298], [0.008, 3.83, -6.285], [-1.265, 6.393, -5.438], [-3.844, 3.85, -5.426], [-1.289, 1.268, -5.429], [1.307, 3.821, -5.421], [-1.291, 3.836, -5.376], [-3.832, 2.564, -4.53], [1.29, 5.106, -4.524], [1.272, 2.561, -4.505], [-1.287, 2.546, -4.507], [-1.272, 5.112, -4.506], [0.008, 5.111, -3.612], [-2.561, 2.553, -3.612], [-2.556, 5.111, -3.609], [0.008, 0.001, -3.618], [-0.005, 2.554, -3.604], [0.0, 6.387, -2.71], [-2.555, 3.832, -2.71], [-2.555, 6.387, -2.71], [0.0, 1.278, -2.71], [0.0, 3.832, -2.71], [1.278, 3.832, -1.807], [-1.278, 1.278, -1.807], [-1.278, 3.832, -1.807], [-1.278, 6.387, -1.807], [-3.832, 3.832, -1.807], [1.278, 5.11, -0.903], [-1.278, 2.555, -0.903], [-1.278, 5.11, -0.903], [-3.832, 2.555, -0.903], [-3.832, 5.11, -0.903], [-2.555, 5.11, 0.0], [0.0, 0.0, 0.0], [0.0, 2.555, 0.0], [0.0, 5.11, 0.0], [-2.555, 2.555, 0.0], [-2.555, 6.387, 0.903], [0.0, 1.278, 0.903], [0.0, 3.832, 0.903], [0.0, 6.387, 0.903], [-2.555, 3.832, 0.903], [-1.278, 3.832, 1.807], [-1.278, 6.387, 1.807], [-3.832, 3.832, 1.807], [1.278, 3.832, 1.807], [-1.278, 1.278, 1.807], [-1.278, 5.11, 2.71], [-3.832, 2.555, 2.71], [-3.832, 5.11, 2.71], [1.278, 5.11, 2.71], [-1.278, 2.555, 2.71], [-0.002, 2.543, 3.614], [-0.0, 5.112, 3.613], [-2.558, 2.552, 3.608], [-2.553, 5.116, 3.61], [0.003, -0.003, 3.62], [-2.561, 3.841, 4.5], [0.01, 3.825, 4.506], [-0.009, 6.387, 4.52], [-0.012, 1.264, 4.534], [-2.536, 6.391, 4.533], [-1.293, 3.834, 5.368], [1.316, 3.796, 5.42], [-3.834, 3.846, 5.43], [-1.314, 1.266, 5.426], [-1.257, 6.391, 5.469], [-1.32, 2.557, 6.272], [-3.819, 5.103, 6.325], [1.257, 5.102, 6.353], [-1.25, 5.104, 6.359], [-3.827, 2.574, 6.371], [-0.001, 4.629, 6.997], [-2.537, 2.876, 7.114], [-0.024, 2.586, 7.141], [-0.061, 0.045, 7.358], [-2.55, 5.144, 7.431], [-0.116, 1.484, 8.163], [-2.431, 3.777, 8.202], [-2.563, 6.438, 8.222], [-0.326, 3.618, 9.619], [-4.183, 2.721, 9.864], [-1.769, 1.195, 11.288], [-2.651, 5.19, 11.344], [1.52, 4.448, 12.507], [-2.132, 3.206, 12.49], [-0.942, 5.776, 13.811], [0.346, 1.929, 13.699], [1.666, 4.525, 14.991], [-2.255, 3.208, 14.997], [-1.541, 1.318, 16.371], [-2.837, 5.162, 16.352], [-4.102, 2.637, 17.723], [-0.248, 3.867, 17.476], [-1.652, 1.23, 18.867], [-2.757, 5.234, 18.845]]}}], "notes_on_the_results": {"notes": ["the search could add or remove atoms at the chemical potentials given, as if from a reservoir, and the interface energy includes what that gained; had the two crystals been their only source, with pure elements left over, the same cells would give 3.62 J/m², or less if those elements reacted in turn"]}, "run_times": ["structure search with the learned potential PET-MAD, 2 runs (112 to 179 atoms): 664 to 1,006 s each on 16 vCPUs (Intel Xeon).", "r²SCAN relaxation in our DFT code (112 atoms): 97 s on 16 vCPUs (AMD EPYC).", "r²SCAN single point in our DFT code (112 atoms): 377 s on 16 vCPUs (AMD EPYC)."]}